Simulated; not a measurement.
{"property": "capture of carriers at a defect's level", "host": "diamond", "formula": "C", "space_group": "Fd-3m", "defect": "vanadium (V, which isn't a vacancy) on a site of C", "symbol": "V_C", "level": "(0/-1)", "series": ["Capture at the levels of V_C in diamond", "Capture at the (0/-1) level of V_C in diamond, alone and with a neighbouring defect", "Capture at the (0/-1) level of defects on a site of C in diamond", "Capture at the (0/-1) level of V on a group-IV site, in several hosts"], "method": "Every value is calculated by DFT, and not measured, in our plane-wave PAW DFT code. Each is under its method's name: the screened hybrid HSE06; DD-r²SCAN, which is r²SCAN with a share of 1/ε∞ = 0.173 of unscreened exact exchange; the middle-range hybrid HISS; or plain r²SCAN, whose gap is too narrow. The cell has 216 sites, on r²SCAN's lattice, with a shifted 2×2×2 k-mesh and smooth cutoffs centred on 390 eV (HSE06, DD-r²SCAN, HISS and r²SCAN). Each charge's start came from a search of many sites, shapes and spins in r²SCAN and HSE06. HSE06 relaxed those starts. To find two states that a downhill path joins, one charge's structure is then given the other charge and relaxed. Each method relaxed both states at those spins, and followed each along the line through the minima, with closed shells kept unpolarised. Lower electronic states were searched for at both minima's structures, and not at the other points. The points take a looser SCF tolerance than the default, which moved a test's energy by under 0.2 meV. Where the carrier leaves its orbital on the defect, the difference of the two curves is extended as a straight line. Levels have Kumagai and Oba's correction (Phys. Rev. B 89, 195205), and count from that method's own band edges. Cross-sections follow Alkauskas, Yan and Van de Walle (Phys. Rev. B 90, 075202), on each method's anharmonic curves. All take HSE06's electron–phonon coupling with the bands within 26 meV of the edge, uncorrected for the cell's charge, and a point charge's Sommerfeld factor at HSE06's harmonic mean mass. That analysis is by our own code. There is no spin–orbit coupling, dispersion term, vibrational entropy or narrowing of the gap by vibrations.", "lab_check": {"result": "This kind missed most of the marks that were set before it was compared with measurements. Only its levels passed. The figures are HSE06's, mostly for Si, Ge and GaN, and no gate oxide or silicon nitride was checked.", "levels": "Passed in HSE06 and DD-r²SCAN, and missed in the other two. 55 of 57 were found, and missed by 0.13 eV on average (10% of the gap), and by up to 0.67. DD-r²SCAN's missed by 0.13, HISS's by 0.18 and r²SCAN's by 0.28. Differences within a host missed by 0.14 eV, which is 90% of their mean size, though those over 0.2 eV had the right sign in 93% of pairs. The only three in oxides (Ga₂O₃ and ZnO) were all about 0.4 eV too shallow (34 to 71% of their depth). HSE06's gaps of GaN and AlN are 8% too narrow, and the other hybrids' 5 to 16% too wide. Oxides' gaps may be further off.", "relaxation_energies": "Missed. 20 were too large by 0.17 eV on average (53% of the measured mean), as an offset and not a factor, and the other hybrids' were larger still. In GaN about 0.07 eV of that comes from how the measured ones are defined. Changes within a host were good to 28%, and those over 0.1 eV had the right sign in 96% of pairs. Ten phonon energies were 37% too low, largely as they leave out the ions beyond the cell.", "light": "Missed. All 16 energies were too low, by 0.45 eV on average (17%; DD-r²SCAN's missed by 12% and HISS's by 11%) and by up to 1.3 in ZnO, though changes over 0.2 eV within a host all had the right sign. Ten widths in GaN were within 11% on average, but their order was unreliable.", "cross_sections": "Missed badly. 30 of 44 got a value. The 16 that release under three times their relaxation energy were off by a median factor of 10, and by up to 10⁵. The other 14 were off by a median factor of about 6,000, and by up to 10¹⁰ or more, nearly all too low, as were all 7 at attractive centres.", "barriers": "Missed. The cross-sections' own had a value for only 11, which missed by 0.02 eV on average, or as much as their size. Of the 16 classical barriers on the curves, 8 were under 0.1 eV, and the rest were 0.12 to 2.3 eV. So a high barrier or a small cross-section here doesn't show that the real capture is slow."}, "known_error": "A random sample, of 69 levels of 25 defects, was repeated in HSE06 in a cell about twice as large, at one k-point. In gaps over 2 eV the levels moved by 0.3% of the gap on average, the relaxation energies by 1.5% of their mean and the barriers by 5% of theirs. In narrower gaps those were 1.3%, 7% and 27%, the last mostly in a few cases. Cross-sections typically moved under twofold, but at worst by over 10⁵ (in Ge). By the later, fuller set of those repeats, about one in nine distances between the minima, and one in seven Huang–Rhys factors, moved by 10% or more. Searching 26 crossings in all coordinates changed their barriers by about 20% of their mean, and lowered 5 by over 0.1 eV. In a small cell, VASP's HSE06 repeated 172 sums of the two relaxation energies to 0.3% of their mean in the wider gaps, and to 0.5% in the narrower. In one more it ended in another electronic state, and was 55% higher. A barrier that rests on an extended curve is rough. Searching 47 defects again, with three times the random moves, found a state that was over 0.1 eV lower at 5 of their 154 stable charges (3%), all in oxides.", "definitions": "Q is the mass-weighted distance along the straight line from the higher charge's minimum (x = 0) to the lower's (x = 1). A charge's relaxation energy is its energy at the other's structure above its own minimum. Its phonon energy is from the cell's curvature along Q about that minimum, and its Huang–Rhys factor counts the phonons in its relaxation. A barrier on the curves is the least classical energy at which the two states meet, with the carrier at its band's edge. Tunnelling or a crossing off the line can make a real activation energy far lower, and a repulsive centre's field adds to it. Marcus's is (released − λ)²/4λ, for the mean relaxation energy λ, where the two are within twofold. A capture is inverted if it releases more than the final charge's relaxation energy. Light's energies are vertical ones, between the level and that band's edge. They're given where they lie in the gap and both charges keep the carrier on the defect, and don't show that it glows. A width is at half height, for a Gaussian. It takes one vibration along the line for all those in the cell, and so is narrower than they would give wherever soft and stiff ones both take part. A cross-section is for direct capture by many phonons alone, into one final structure, and is the coefficient over √(3kT/m), with the density-of-states mass. It leaves out capture through excited or hydrogen-like states, other vibrations, Auger capture and light, so a real one can be far larger. The carrier is taken to be in its band, though many oxides trap holes by themselves. A host's atom between the sites, with an empty site beside it, has sometimes just swung aside by about 1 Å, with its bonds whole. A small v is a vacancy.", "band_gap_eV": {"HSE06": 5.29, "DD-r²SCAN": 5.59, "HISS": 6.02, "r²SCAN": 4.36}, "level_above_valence_band_eV": {"HSE06": 3.0, "DD-r²SCAN": 3.05, "HISS": 3.3, "r²SCAN": 2.51}, "distance_between_the_minima_u½Å": {"HSE06": 0.24, "DD-r²SCAN": 0.24, "HISS": 0.24, "r²SCAN": 0.23}, "longest_move_of_an_atom_Å": {"HSE06": 0.02, "DD-r²SCAN": 0.02, "HISS": 0.02, "r²SCAN": 0.02}, "states": [{"charge": 0, "net_spin_μB": 1, "structure_in_HSE06": "One V lies on a 4-fold site of C, with 12 C at 1.80 to 2.58 Å. Only an atom's twelve nearest neighbours are counted, and others may be as near as the last.", "relaxation_energy_eV": {"HSE06": 0.05, "DD-r²SCAN": 0.05, "HISS": 0.06, "r²SCAN": 0.04}, "phonon_energy_meV": {"HSE06": 86, "DD-r²SCAN": 87, "HISS": 93, "r²SCAN": 81}, "Huang_Rhys_factor": {"HSE06": 0.59, "DD-r²SCAN": 0.59, "HISS": 0.64, "r²SCAN": 0.53}}, {"charge": -1, "net_spin_μB": 2, "structure_in_HSE06": "One V lies on a 4-fold site of C, with 12 C at 1.82 to 2.57 Å. Only an atom's twelve nearest neighbours are counted, and others may be as near as the last.", "relaxation_energy_eV": {"HSE06": 0.05, "DD-r²SCAN": 0.05, "HISS": 0.06, "r²SCAN": 0.05}, "phonon_energy_meV": {"HSE06": 89, "DD-r²SCAN": 89, "HISS": 95, "r²SCAN": 85}, "Huang_Rhys_factor": {"HSE06": 0.6, "DD-r²SCAN": 0.61, "HISS": 0.65, "r²SCAN": 0.55}}], "electron_capture": {"reaction": "V_C(0) + e⁻ → V_C(-1)", "centre": "neutral", "energy_released_eV": {"HSE06": 2.29, "DD-r²SCAN": 2.54, "HISS": 2.72, "r²SCAN": 1.85}, "barrier_on_the_curves_eV": {"HSE06": "over 2.5", "DD-r²SCAN": "over 2.5", "HISS": "over 2.5", "r²SCAN": "over 2.5"}, "Marcus's_barrier_eV": {"HSE06": "over 2.5", "DD-r²SCAN": "over 2.5", "HISS": "over 2.5", "r²SCAN": "over 2.5"}, "emitted_light_eV": {"HSE06": 2.24, "DD-r²SCAN": 2.48, "HISS": 2.66, "r²SCAN": 1.8}, "its_width_at_0_K_eV": {"HSE06": 0.16, "DD-r²SCAN": 0.17, "HISS": 0.18, "r²SCAN": 0.15}, "absorbed_light_that_frees_the_carrier_eV": {"HSE06": 2.34, "DD-r²SCAN": 2.59, "HISS": 2.78, "r²SCAN": 1.89}, "doubts_on_the_cross_section": "In HSE06 the capture releases over three times its relaxation energy, where one vibration gives far too little, and other routes usually take over.", "direct_multiphonon_cross_section_at_300_K_cm²": {"HSE06": "under 1e-24", "DD-r²SCAN": "under 1e-24", "HISS": "under 1e-24", "r²SCAN": "under 1e-24"}, "in_HSE06": {"coupling_eV_per_u½Å": 0.035, "coupling_taken_at": "V_C(0)", "Sommerfeld_factor_at_300_K": 1.0}}, "hole_capture": {"reaction": "V_C(-1) + h⁺ → V_C(0)", "centre": "attractive", "energy_released_eV": {"HSE06": 3.0, "DD-r²SCAN": 3.05, "HISS": 3.3, "r²SCAN": 2.51}, "barrier_rests_on_an_extended_curve_in": "HSE06, DD-r²SCAN, HISS and r²SCAN", "barrier_on_the_curves_eV": {"HSE06": "over 2.5", "DD-r²SCAN": "over 2.5", "HISS": "over 2.5", "r²SCAN": "over 2.5"}, "Marcus's_barrier_eV": {"HSE06": "over 2.5", "DD-r²SCAN": "over 2.5", "HISS": "over 2.5", "r²SCAN": "over 2.5"}, "emitted_light_eV": {"HSE06": 2.95, "DD-r²SCAN": 3.0, "HISS": 3.24, "r²SCAN": 2.47}, "its_width_at_0_K_eV": {"HSE06": 0.15, "DD-r²SCAN": 0.16, "HISS": 0.17, "r²SCAN": 0.14}, "absorbed_light_that_frees_the_carrier_eV": {"HSE06": 3.05, "DD-r²SCAN": 3.1, "HISS": 3.36, "r²SCAN": 2.56}, "doubts_on_the_cross_section": "In HSE06 the capture releases over three times its relaxation energy, where one vibration gives far too little, and other routes usually take over. The coupling along the line is very weak, as it is where symmetry forbids it, so other vibrations, or a band just past the edge, may carry the capture. An attractive centre often captures much faster through its hydrogen-like states.", "direct_multiphonon_cross_section_at_300_K_cm²": {"HSE06": "under 1e-24", "DD-r²SCAN": "under 1e-24", "HISS": "under 1e-24", "r²SCAN": "under 1e-24"}, "in_HSE06": {"coupling_eV_per_u½Å": 0.0008, "coupling_taken_at": "V_C(0)", "Sommerfeld_factor_at_300_K": 16.0}}, "agreement_between_methods": {"the_level_lies": {"in the gap's upper half": "HSE06, DD-r²SCAN, HISS and r²SCAN"}, "the_lower_barrier_on_the_curves_is": {"neither, within 0.05 eV or both too high": "HSE06, DD-r²SCAN, HISS and r²SCAN"}, "the_electron's_capture_is": {"inverted": "HSE06, DD-r²SCAN, HISS and r²SCAN"}, "the_hole's_capture_is": {"inverted": "HSE06, DD-r²SCAN, HISS and r²SCAN"}, "range_of_λ_among_the_hybrids_as_percent_of_its_mean": 16}, "atoms_in_HSE06": {"orbital_that_takes_the_carrier": "By Löwdin's projections at x = 0.5 and one k-point, which can make like atoms differ, it has 87% on V1 (mostly d), and 1% on the half of the atoms that is furthest from the defect.", "bonds_and_near_distances_that_change_most_Å_from_0_to_-1": ["C7–C4 1.508 → 1.495", "C6–C3 1.508 → 1.495", "C8–C1 1.508 → 1.495", "C5–C2 1.508 → 1.495", "C2–V1 1.805 → 1.817", "C3–V1 1.805 → 1.817"], "columns": "atom | place at x = 0, in Å from the defect's middle | move to x = 1, in Å | moments at x = 0 and 1, in μB", "nearest_atoms": ["V1 | 0.00 0.00 0.00 | 0.00 0.00 0.00 | 0.85 1.58", "C1 | 1.04 -1.05 -1.04 | 0.01 0.00 -0.01 | 0.01 0.03", "C2 | -1.04 -1.05 1.04 | -0.01 0.00 0.01 | 0.01 0.03", "C3 | -1.04 1.05 -1.04 | -0.01 0.00 -0.01 | 0.01 0.03", "C4 | 1.04 1.05 1.04 | 0.01 0.00 0.01 | 0.01 0.03", "C5 | -1.81 -0.01 1.81 | -0.01 -0.01 0.01 | 0.00 0.02", "C6 | -1.81 0.01 -1.81 | -0.01 0.01 -0.01 | 0.00 0.02", "C7 | 1.81 0.01 1.81 | 0.01 0.01 0.01 | 0.00 0.02", "C8 | 1.81 -0.01 -1.81 | 0.01 -0.01 -0.01 | 0.00 0.02"]}, "curves_in_HSE06": {"columns": "x | Q in u½Å | the cell's energy in eV above its own minimum, of V_C(0) | of V_C(-1). Brackets mark a point that the curve leaves out, as one charge's electrons are changing their state there or before it, and a dash one that wasn't obtained.", "points": ["-7.32 | -1.74 | 2.597 | 3.539", "-5.35 | -1.27 | 1.397 | 2.078", "-3.48 | -0.83 | 0.597 | 1.044", "-1.67 | -0.40 | 0.138 | 0.374", "0.00 | 0.00 | 0.000 | 0.053", "0.50 | 0.12 | 0.013 | 0.013", "1.00 | 0.24 | 0.050 | 0.000", "2.63 | 0.63 | 0.351 | 0.142", "4.34 | 1.03 | (0.832) | 0.603", "6.08 | 1.45 | – | 1.404", "7.88 | 1.88 | – | 2.604"]}, "host_crystal": {"primitive_cell_Å": ["0.0000 1.7799 -1.7799", "-1.7799 -1.7799 0.0000", "0.0000 1.7799 1.7799"], "supercell_matrix": [[-3, 0, 3], [-3, 0, -3], [-3, -6, -3]], "nearest_image_Å": 10.7, "means_over_directions_in_r²SCAN": {"optical_permittivity": 5.78, "static_permittivity": 5.78}, "masses_of_one_band_and_valley_in_HSE06": {"electron": {"density_of_states": 0.48, "harmonic_mean": 0.37}, "hole": {"density_of_states": 0.61, "harmonic_mean": 0.33}}}, "run_times": ["HSE06 relaxation and search for lower electronic states in our DFT code, 3 runs (216 atoms): 30 to 36 s each on one H100.", "HSE06 in our DFT code: both charges' relaxations, the points of both curves, and the searches for lower electronic states (216 atoms): 184 s on one H100.", "HSE06 relaxation of the perfect supercell, and band edges in the primitive cell, in our DFT code (216 atoms): 9 s on one H200.", "HSE06 electron–phonon couplings with the band edges in our DFT code (216 atoms): 91 s on one H100.", "DD-r²SCAN in our DFT code: both charges' relaxations, the points of both curves, and the searches for lower electronic states (216 atoms): 266 s on one H100.", "DD-r²SCAN relaxation of the perfect supercell, and band edges in the primitive cell, in our DFT code (216 atoms): 15 s on one H200.", "HISS in our DFT code: both charges' relaxations, the points of both curves, and the searches for lower electronic states (216 atoms): 218 s on one H100.", "HISS relaxation of the perfect supercell, and band edges in the primitive cell, in our DFT code (216 atoms): 27 s on one H200.", "r²SCAN in our DFT code: both charges' relaxations, the points of both curves, and the searches for lower electronic states (216 atoms): 1,125 s on 32 vCPUs (AMD EPYC 9755).", "r²SCAN relaxation of the perfect supercell, and band edges in the primitive cell, in our DFT code (216 atoms): 27 s on 32 vCPUs (Intel Xeon)."]}